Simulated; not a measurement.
{"material": "amorphous Fe₆₂B₁₉Co₁₉", "nominal_atomic_percent": {"B": 19.0, "Co": 19.0, "Fe": 62.0}, "how_its_cells_were_made": "The learned potential PET-OMat-S 1.0 cooled 4 melts of about 100 atoms (starting temperature 2600 to 2700 K) at 72 to 75 K/ps, with its pressure corrected to DFT's, to 45% of their starting temperature, and then to 300 K in a few ps. VASP, in r²SCAN at one k-point, with collinear spin from a ferromagnetic start, then relaxed each glass's atoms and volume at 0 K. So fast a quench leaves more disorder than a real glass has, and the composition may really crystallise or unmix.", "cell": "Number 4 of 4. One cell's values scatter about the glass's.", "atoms_in_the_cell": {"B": 19, "Co": 19, "Fe": 62}, "structure": {"method": "A learned potential's quench, relaxed in r²SCAN by VASP.", "cubic_cell_side_angstrom": 10.148, "positions_angstrom": {"B": [[9.95, 5.92, 5.15], [9.66, 4.05, 7.55], [7.51, 3.12, 5.84], [2.27, 1.91, 9.16], [3.05, 4.96, 8.37], [8.15, 9.91, 5.9], [4.61, 2.08, 5.54], [1.19, 2.44, 4.54], [5.01, 8.59, 1.24], [7.3, 6.48, 3.07], [1.08, 0.81, 5.35], [9.4, 8.94, 0.83], [0.11, 0.17, 0.23], [9.04, 1.57, 0.12], [1.68, 9.08, 7.8], [2.29, 7.63, 2.6], [4.02, 4.1, 1.94], [4.03, 9.62, 0.15], [5.8, 8.26, 7.6]], "Co": [[2.94, 3.36, 5.25], [3.77, 9.07, 8.27], [4.45, 6.75, 8.58], [7.52, 5.29, 4.98], [0.37, 7.6, 6.36], [2.29, 0.77, 7.32], [9.41, 3.91, 5.53], [6.09, 4.75, 2.47], [6.25, 6.38, 6.66], [9.16, 0.58, 2.03], [3.94, 8.59, 4.31], [8.73, 7.95, 2.5], [8.87, 6.03, 6.87], [0.3, 1.33, 8.71], [3.91, 4.86, 3.8], [5.22, 0.35, 3.83], [4.23, 6.99, 2.44], [5.32, 0.5, 1.3], [8.32, 7.65, 10.01]], "Fe": [[9.02, 3.41, 9.41], [3.36, 9.5, 2.3], [2.14, 9.1, 5.69], [4.54, 0.16, 6.4], [6.79, 4.3, 9.98], [4.49, 5.47, 0.4], [3.06, 3.59, 0.05], [1.02, 9.14, 1.82], [3.37, 2.97, 7.48], [5.49, 6.48, 4.46], [3.12, 1.43, 1.2], [3.06, 1.07, 4.54], [9.13, 5.35, 3.24], [9.91, 2.93, 3.07], [6.69, 1.34, 5.29], [1.21, 0.87, 3.15], [5.93, 8.94, 9.51], [5.31, 2.87, 0.89], [5.16, 4.48, 8.27], [6.31, 6.98, 1.07], [1.85, 5.89, 9.7], [10.0, 9.96, 6.88], [2.28, 7.09, 7.66], [1.16, 3.72, 8.82], [8.25, 3.18, 1.44], [9.6, 5.78, 9.04], [1.2, 4.65, 4.16], [7.53, 3.31, 3.81], [6.85, 6.41, 8.86], [9.2, 1.5, 4.91], [6.14, 8.34, 3.07], [4.25, 7.73, 6.34], [0.57, 7.26, 3.72], [2.09, 10.05, 9.71], [8.3, 5.64, 1.08], [8.5, 1.92, 7.29], [5.88, 2.34, 7.39], [0.43, 4.44, 1.14], [7.29, 9.44, 1.21], [4.83, 2.66, 3.43], [2.58, 6.6, 4.77], [8.08, 8.2, 7.47], [0.37, 6.93, 1.16], [0.83, 2.1, 0.8], [4.4, 1.24, 9.07], [6.93, 1.54, 2.51], [8.54, 9.97, 9.21], [6.96, 1.57, 9.76], [3.82, 5.37, 6.43], [8.28, 7.54, 4.87], [5.55, 3.97, 5.49], [6.75, 0.09, 7.6], [10.02, 9.41, 4.38], [7.75, 9.84, 3.82], [0.41, 8.29, 9.19], [0.87, 2.52, 6.61], [2.39, 5.57, 2.02], [6.33, 8.82, 5.56], [2.96, 7.78, 0.43], [7.52, 4.27, 7.52], [2.31, 3.08, 2.72], [1.28, 5.09, 6.81]]}}, "density": {"method": "The volume that VASP's r²SCAN gave after the learned potential's quench.", "known_error": "Against 31 measured amorphous metals it was 3% high on average, and its root-mean-square error in a change was 9%.", "g_per_cm3": 7.61}}